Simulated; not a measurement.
{"formula": "Sr2AlUO6", "space_group": "Fm-3m", "property": "relaxed structure and formation energy", "method": {"name": "r²SCAN+U (U = 1 eV on uranium)", "program": "dft", "known_error": "On oxides and halides of Ce and uranium in our tests, it missed measured formation enthalpies by 0.04 eV per atom on average."}, "notes": ["A learned potential took the relaxation's first steps, and DFT finished it. No distortion of lower symmetry was looked for, except any that an order of spins or orbitals brings, so the crystal may be unstable against one.", "The values with spin–orbit coupling rest on a further run, with no atom moved and the spins started along c. All the others leave it out.", "The hull is built from a list of measured and predicted phases of these elements, in the same method. Most of those were relaxed by a learned potential and then loosely by DFT, which in a few left the potential's cell as it was.", "The energies of the metals with a U, and of O₂, F₂ and Cl₂, each have a shift that is fitted to measured formation enthalpies.", "Our list of phases has no other structure of this formula, so none was compared.", "The moments on uranium are the spins alone, without the orbital moment, which opposes the spin and is usually as large or larger. The real moments on uranium, and their order, may be quite different, or they may vanish.", "Uranium has no stable isotope, so this crystal is radioactive.", "Its gap is called direct or indirect in the zone of the magnetic cell, which is twice as large as the crystal's primitive cell and folds its bands.", "The formation energy isn't corrected for spin–orbit coupling.", "In our tests on UO₂, CeO₂ and CeF₃, the gap in r²SCAN+U was about 1 to 3 eV too narrow (against the measured gaps in Chen and Kaltsoyannis, J. Phys. Chem. C 126, 11426, 2022; Lukens et al., Chemical Science, 2023; and Itoh et al., Journal of Luminescence, 2009).", "With spin–orbit coupling a gap in r²SCAN+U is usually too narrow, so it needn't be nearer the real one than the gap without.", "r²SCAN+U can choose the wrong magnetic order, or give one to a crystal that really has none."], "caution": "Some of these results are doubtful; see the notes after them.", "values": {"formation_energy_eV_per_atom": -3.433, "energy_above_hull_meV_per_atom": 25, "band_gap_eV": 2.98, "gap_is_direct": true, "least_direct_gap_eV": 2.98, "density_g_per_cm3": 6.75, "volume_Å3_per_atom": 13.2, "magnetic_order": "antiferromagnetic", "kind_of_order_is_decided_in_this_method": false, "net_moment_μB_per_formula_unit": 0.0, "band_gap_with_spin_orbit_eV": 2.68, "dimensions_of_bonding": 3, "is_polar": false, "nearest_neighbours_Å": {"Al–O": 1.91, "U–O": 2.13, "Sr–O": 2.86}, "neighbours": {"Sr": "12 O at 2.86 Å [SrO₁₂ cuboctahedron]", "Al": "6 O at 1.91 Å [AlO₆ octahedron]", "U": "6 O at 2.13 Å [UO₆ octahedron]", "O": "1 Al at 1.91 Å, 1 U at 2.13 Å and 4 Sr at 2.86 Å"}, "shortest_distances_of_other_pairs_Å": {"Sr–Al": 3.5, "Sr–U": 3.5}, "lowest_mixture_of_other_formulas": [{"formula": "Sr4U2O9", "space_group": "P2_1/c", "share_of_atoms": 0.429, "formation_energy_eV_per_atom": -3.45, "structure_is_from": "the Materials Project"}, {"formula": "SrAl2O4", "space_group": "P2_1", "share_of_atoms": 0.35, "formation_energy_eV_per_atom": -3.408, "structure_is_from": "the Materials Project"}, {"formula": "Sr5U5O18", "space_group": "P-1", "share_of_atoms": 0.2, "formation_energy_eV_per_atom": -3.539, "structure_is_from": "the Materials Project"}, {"formula": "UO2", "space_group": "Cmce", "share_of_atoms": 0.021, "formation_energy_eV_per_atom": -3.696, "structure_is_from": "our own calculations"}], "energy_above_that_mixture_meV_per_atom": 25}, "structure": {"cell": {"a": 8.082}, "sites": [["Sr", "8c", 0.25, 0.25, 0.25], ["Al", "4a", 0, 0, 0], ["U", "4b", 0.5, 0.5, 0.5], ["O", "24e", 0.2365, 0, 0]], "relaxed_in": "r²SCAN+U (U = 1 eV on uranium)", "before_relaxation": {"source": "a calculated one from the Alexandria database", "space_group": "Fm-3m", "cell": {"a": 8.14}, "sites": [["Sr", "8c", 0.25, 0.25, 0.25], ["Al", "4a", 0, 0, 0], ["U", "4b", 0.5, 0.5, 0.5], ["O", "24e", 0.2372, 0, 0]]}}, "notes_on_the_results": {"notes": ["The lowest orders that were compared lie within 1 meV per magnetic atom of each other, so in this method the crystal would order only below about 10 K, if at all, unless other pairs of spins couple more strongly.", "Through its 12 O, Sr shares faces with 6 Sr, 4 Al and 4 U, and corners with 12 Sr. Through its 6 O, Al shares faces with 8 Sr, and corners with 6 U. Through its 6 O, U shares faces with 8 Sr, and corners with 6 Al.", "The formation energy is relative to fcc Sr (ferromagnetic in r²SCAN, unlike the real metal; the moments lower that metal by about 8 meV per Sr atom), fcc Al, uranium's fitted energy and O₂'s fitted energy.", "The magnetic order is undecided, since the lowest states are too close to rank with confidence.", "The gap depends on the order: in r²SCAN+U and on the same k-points, another state, with a net moment of 1.0 μB per formula unit, has a gap that is 0.11 eV narrower.", "Occupations of the f shells' natural orbitals, out of 1 for each spin, with U = 1 eV on uranium: U, majority 1.00, 0.22 × 3, 0.09 × 3 and minority 0.18 × 3, 0.09 × 3, 0.00. These 5f orbitals are found without spin–orbit coupling, which would mix them, so the real states are combinations of them.", "The electrons with a U may settle in several states, and this is the lowest that a search found in this cell."]}, "run_times": {"relaxation_and_ground_state": ["The learned potential PET-OMat, first guess at the structure, which DFT may not use (10 atoms): 9 s on 4 vCPUs (AMD EPYC).", "r²SCAN+U single point, 10 runs: from 6 s (10 atoms, 4×4×4 k-mesh, light settings) to 33 s (10 atoms, 7×7×7 k-mesh, spin-polarised) on 4 vCPUs, summing to 2.6 min.", "r²SCAN+U single point (20 atoms, 256 k-points, spin-polarised): 40 s on 16 vCPUs (Intel Xeon).", "r²SCAN+U search for the lowest filling of the orbitals, 2 runs (spin-polarised, light settings): 13 s (20 atoms, 16 k-points) and 49 s (10 atoms, 3×3×3 k-mesh) on 4 vCPUs (Intel Xeon).", "r²SCAN+U relaxation (10 atoms, 4×4×4 k-mesh, spin-polarised, 5 steps): 43 s on 4 vCPUs (Intel Xeon).", "r²SCAN+U single point with band energies, 3 runs (20 atoms, 256 k-points, spin-polarised): from 15 s (bands at 25 k-points) to 48 s (bands at 40 k-points) on 16 vCPUs, summing to 1.8 min.", "r²SCAN+U single point with band energies (20 atoms, 36 k-points, bands at 9 k-points, spin-polarised): 21 s on 4 vCPUs (AMD EPYC).", "r²SCAN+U+SOC single point with band energies, 2 runs (20 atoms, 36 k-points): 2.2 min (bands at 9 k-points) and 11 min (with a search for the band edges over many further k-points) on 16 vCPUs (Intel Xeon).", "Together these used 4.4 vCPU-hours."]}}